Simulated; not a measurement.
{"material": "amorphous Ge₂₄Se₅₄Te₂₂", "nominal_atomic_percent": {"Ge": 24.0, "Se": 54.0, "Te": 22.0}, "how_its_cells_were_made": "A learned potential (a NEP) cooled 6 melts of about 100 atoms (starting temperature 1200 K) at 0.7 K/ps, under 0.3 GPa, and another, PET-MAD, annealed them. VASP, in r²SCAN+rVV10 without spin, then relaxed each glass's atoms and volume at 0 K. The melts were cooled under a load, which was chosen to bring six trial glasses near their measured densities. So fast a quench leaves more disorder than a real glass has, and the composition may really crystallise or unmix.", "cell": "Number 2 of 6. One cell's values scatter about the glass's.", "atoms_in_the_cell": {"Ge": 24, "Se": 54, "Te": 22}, "structure": {"method": "A learned potential's quench, last relaxed in r²SCAN+rVV10 by our DFT code.", "cubic_cell_side_angstrom": 14.757, "positions_angstrom": {"Ge": [[8.97, 10.93, 10.99], [2.46, 12.76, 13.49], [7.17, 7.1, 2.14], [10.77, 3.65, 11.33], [12.37, 1.01, 9.92], [12.75, 1.31, 2.36], [8.87, 10.58, 7.36], [6.96, 2.86, 12.39], [0.8, 14.26, 10.65], [10.83, 13.03, 2.59], [0.14, 1.66, 5.24], [2.92, 4.2, 9.95], [8.13, 9.35, 4.69], [13.06, 6.56, 11.23], [6.94, 14.56, 12.87], [7.57, 6.01, 14.06], [2.64, 12.33, 1.82], [13.52, 8.13, 14.34], [2.34, 4.33, 6.4], [12.75, 10.19, 1.79], [6.41, 4.82, 10.89], [5.67, 3.51, 7.67], [12.4, 12.28, 10.83], [11.63, 9.21, 9.13]], "Se": [[13.4, 10.22, 10.31], [5.38, 1.49, 13.49], [13.23, 3.37, 5.17], [7.81, 8.49, 6.89], [12.87, 7.77, 1.84], [10.91, 5.18, 3.25], [11.72, 7.7, 12.85], [7.55, 6.7, 11.81], [3.46, 3.19, 2.42], [7.23, 10.74, 12.59], [14.02, 13.3, 12.23], [0.93, 13.3, 0.49], [1.27, 12.52, 9.1], [2.36, 1.99, 6.06], [2.67, 14.71, 12.1], [12.11, 14.21, 1.01], [7.22, 5.72, 4.05], [8.27, 11.67, 5.31], [9.07, 7.19, 0.69], [7.5, 4.54, 8.78], [13.93, 14.6, 6.4], [10.26, 8.74, 3.81], [11.85, 13.63, 8.99], [8.24, 1.15, 11.35], [11.6, 1.3, 12.24], [8.11, 13.64, 14.7], [11.25, 10.45, 7.17], [8.34, 3.79, 14.12], [4.35, 2.41, 9.33], [5.55, 6.51, 0.48], [3.3, 9.0, 4.51], [4.34, 12.29, 0.11], [11.79, 12.51, 4.65], [6.34, 1.99, 6.0], [3.12, 13.89, 3.54], [6.48, 9.21, 2.99], [14.71, 1.51, 9.76], [10.54, 12.12, 12.28], [1.12, 5.44, 4.65], [4.33, 5.96, 10.68], [4.52, 5.25, 6.53], [0.29, 0.91, 2.96], [0.55, 7.36, 11.48], [1.68, 3.41, 11.78], [1.73, 10.86, 12.2], [0.66, 6.81, 13.76], [9.59, 8.78, 10.26], [1.22, 4.91, 8.44], [14.02, 10.45, 14.55], [2.26, 9.59, 8.52], [13.13, 4.3, 11.64], [8.86, 14.22, 3.32], [7.96, 11.96, 9.07], [10.5, 10.98, 1.41]], "Te": [[10.96, 2.7, 8.7], [12.44, 6.82, 8.71], [2.17, 2.2, 0.41], [11.42, 1.6, 4.61], [1.99, 8.05, 6.52], [11.04, 6.77, 5.2], [1.34, 13.28, 6.63], [8.41, 1.05, 1.38], [8.92, 3.73, 3.84], [2.96, 5.59, 2.87], [1.86, 9.86, 2.5], [4.59, 9.66, 9.66], [13.89, 1.77, 13.74], [7.2, 0.15, 7.55], [12.66, 3.4, 0.77], [3.62, 9.19, 12.19], [4.47, 11.64, 6.55], [13.95, 11.35, 3.81], [5.79, 12.59, 11.59], [4.76, 13.88, 8.2], [3.31, 4.21, 13.6], [5.36, 12.85, 4.27]]}}, "density": {"method": "The volume that VASP's r²SCAN+rVV10 gave after the learned potential's quench.", "known_error": "It was about 4% under the measured density in 32 chalcogenide glasses and films.", "g_per_cm3": 4.55}, "thermal_conductivity": {"method": "Calculated by the harmonic theory of Allen and Feldman, in r²SCAN+rVV10 without spin, by our plane-wave PAW DFT code. That relaxed the cell's atoms again at its volume, to 0.003 eV/Å, and found its force constants by perturbation theory, at 300 eV and Γ. They were interpolated to 4×4×4 wavevectors, with the long-ranged forces of the Born charges. A mode's diffusivity sums its couplings to the others by the heat flux, and we gave that sum's delta function a Gaussian's standard deviation of 0.35 meV, which is four spacings of the lower half of the modes. The modes have Bose–Einstein statistics, and the structure is frozen at every temperature. Anharmonicity, the long free paths of sound waves, any electrons' heat and a film's interfaces are left out.", "known_error": "It usually reads low, and it failed its check on changes. For about 35 chalcogenide glasses and films at room temperature, it gave a median of about 0.75 of the measured value, and 0.6 to 1.15 for eight in ten. Most bulk selenides read about 0.7, as did Ge₂Sb₂Te₅, the best-measured film, while one laboratory's films and two Te-rich glasses mostly read high. It followed the changes among bulk Ge–Ga–Se glasses, but among like tellurides it did worse than assuming none. Other temperatures are unchecked, and many such glasses soften or crystallise below 600 K.", "at_300_k_w_per_m_k": 0.126, "along_x_y_and_z_at_300_k_w_per_m_k": [0.0977, 0.123, 0.157], "by_temperature_w_per_m_k": {"100 K": 0.115, "150 K": 0.121, "200 K": 0.124, "250 K": 0.125, "300 K": 0.126, "400 K": 0.127, "500 K": 0.127, "600 K": 0.127}}, "dielectric_response": {"method": "Perturbation theory in r²SCAN+rVV10 by our DFT code, on one shifted k-point, with the ions' part from the harmonic modes at Γ. One soft mode can dominate that part in a cell.", "known_error": "These weren't checked against measurements, and defect levels in a quenched cell's gap can inflate them. In 99 chalcogenide cells the electronic constant was a median 6% above that of a method in VASP, and the static one 9%. In this cell, the program warned that the k-points may be too few for this response.", "electronic_dielectric_constant": 8.02, "static_dielectric_constant": 11.9, "mean_born_charges_e": {"Ge": 2.35, "Se": -1.15, "Te": 0.25}}, "run_times": ["r²SCAN+rVV10 relaxation, perturbation theory with a field and Allen–Feldman sums in our DFT code (100 atoms): 1,423 s on 16 vCPUs (AMD EPYC)."]}